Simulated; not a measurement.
{"formula": "NaH6TeO6F", "space_group": "R3", "property": "electronic permittivity and Born charges", "method": {"name": "HSE06 perturbation theory, with the ions held, on the structure from r²SCAN+rVV10", "program": "dft", "known_error": "In our tests of HSE06 on 19 crystals without moments, the electronic permittivity was typically 2% from the measured one, and at worst 35% too low, but no tested crystal was molecular or hydrogen-bonded."}, "notes": ["The indices and the reflectance, at normal incidence, hold well below the gap and above the vibrations, and the polarisability is by Clausius and Mossotti's relation. A single permittivity is a mean over directions, and the single index and the reflectance follow from the mean electronic permittivity. The principal indices are listed lowest first, and the birefringence is their spread.", "Tensors have x along a and y in the plane of a and b, and a Born tensor is that of the atom at its site's listed position, with a row for each direction of the field. An element's sites are numbered in the structure's order.", "The structure's stability wasn't tested in HSE06.", "The values leave out spin–orbit coupling.", "The remaining notes are on the crystal's structure and ground state.", "The gap in r²SCAN+rVV10 is typically 20 to 30% too narrow, by our tests."], "values": {"electronic_permittivity": 2.48, "refractive_index": 1.58, "principal_refractive_indices": [1.567, 1.567, 1.592], "birefringence": 0.025, "reflectance_below_the_gap": 0.05, "electronic_polarisability_Å3_per_formula_unit": 10.7, "electronic_permittivity_tensor": [[2.46, 0, 0], [0, 2.46, 0], [0, 0, 2.53]], "born_charges_e": [{"site": "Na", "mean": 1.11, "tensor": [[1.16, -0.04, 0], [0.04, 1.16, 0], [0, 0, 1.0]]}, {"site": "H1", "mean": 0.69, "tensor": [[0.27, 0.22, 0.36], [-0.02, 0.58, 0.42], [-0.07, 0.51, 1.21]]}, {"site": "H2", "mean": 0.78, "tensor": [[0.42, 0.25, 0.09], [0.58, 1.55, 0.23], [0.16, 0.3, 0.38]]}, {"site": "Te", "mean": 4.61, "tensor": [[4.49, -0.04, 0], [0.04, 4.49, 0], [0, 0, 4.86]]}, {"site": "O1", "mean": -1.38, "tensor": [[-1.24, 0.09, 0.44], [0.18, -1.19, -0.29], [0.42, -0.11, -1.71]]}, {"site": "O2", "mean": -1.54, "tensor": [[-1.67, -0.21, 0.14], [-0.33, -1.38, 0.49], [0.15, 0.4, -1.57]]}, {"site": "F", "mean": -1.37, "tensor": [[-1.66, 0.18, 0], [-0.18, -1.66, 0], [0, 0, -0.79]]}]}, "structure": {"cell": {"a": 5.929, "c": 13.414}, "sites": [["Na", "3a", 0, 0, 0], ["H", "9b", 0.016, 0.5404, 0.8991], ["H", "9b", 0.1091, 0.4097, 0.463], ["Te", "3a", 0, 0, 0.3715], ["O", "9b", 0.0208, 0.7391, 0.2938], ["O", "9b", 0.0978, 0.3748, 0.1196], ["F", "3a", 0, 0, 0.8214]], "relaxed_in": "r²SCAN+rVV10", "starting_structure": "a calculated one from the Materials Project"}, "ground_state": {"method": "r²SCAN+rVV10", "program": "dft", "energy_above_hull_meV_per_atom": 0, "magnetic_order": "none"}, "run_times": {"this_property": ["HSE06 single point (15 atoms, 3×3×3 k-mesh): 9 s on 16 vCPUs (AMD EPYC).", "HSE06 DFPT permittivity and Born charges with their ground state (15 atoms, 3×3×3 k-mesh, further k-points of its own for the field's response): 28 s on 16 vCPUs (AMD EPYC).", "Together these used 9.9 vCPU-minutes."]}}